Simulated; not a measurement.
{"formula": "CsK3Zn2H8", "space_group": "P-3m1", "property": "electric field gradients and quadrupole couplings", "method": {"name": "r²SCAN", "program": "dft", "known_error": "In our tests on 74 crystals, 83 quadrupole couplings of various elements lay typically 10% from the measured ones, and within 25% four times in five, though small ones can be far off."}, "notes": ["The gradients are for atoms at rest. Vzz is the tensor's principal value of largest size. A coupling is the size of eQVzz/h, for the isotope's tabulated quadrupole moment Q (Stone, IAEA, INDC(NDS)-0833, 2021). A site's number counts its element's sites in the structure's order.", "Our tests had no ²H.", "The remaining notes are on the crystal's structure and ground state.", "The gap in r²SCAN is typically 20 to 30% too narrow, by our tests."], "values": {"sites": {"Cs": {"Vzz_1e21_V_per_m2": -15.8, "asymmetry": 0.0, "isotope": "133Cs", "quadrupole_coupling_size_MHz": 1.31, "highest_NQR_line_MHz": 0.28}, "K1": {"Vzz_1e21_V_per_m2": -0.82, "asymmetry": 0.0, "isotope": "39K", "quadrupole_coupling_size_MHz": 1.2, "highest_NQR_line_MHz": 0.601}, "K2": {"Vzz_1e21_V_per_m2": 1.88, "asymmetry": 0.0, "isotope": "39K", "quadrupole_coupling_size_MHz": 2.74, "highest_NQR_line_MHz": 1.37}, "Zn": {"Vzz_1e21_V_per_m2": 0.165, "asymmetry": 0.0, "Vzz_axis": "along c (towards a neighbouring H)", "isotope": "67Zn", "quadrupole_coupling_size_MHz": 0.487, "highest_NQR_line_MHz": 0.146}, "H1": {"Vzz_1e21_V_per_m2": 0.91, "asymmetry": 0.0, "isotope": "2H", "quadrupole_coupling_size_MHz": 0.063, "highest_NQR_line_MHz": 0.047}, "H2": {"Vzz_1e21_V_per_m2": 0.73, "asymmetry": 0.07, "isotope": "2H", "quadrupole_coupling_size_MHz": 0.051, "highest_NQR_line_MHz": 0.039}}}, "structure": {"cell": {"a": 5.719, "c": 9.799}, "sites": [["Cs", "1a", 0, 0, 0], ["K", "1b", 0, 0, 0.5], ["K", "2d", "1/3", "2/3", 0.2842], ["Zn", "2d", "1/3", "2/3", 0.7039], ["H", "2d", "1/3", "2/3", 0.5382], ["H", "6i", 0.1766, 0.8234, 0.7559]], "relaxed_in": "r²SCAN", "starting_structure": "a calculated one from the Alexandria database"}, "ground_state": {"method": "r²SCAN", "program": "dft", "energy_above_hull_meV_per_atom": 59, "magnetic_order": "none"}, "run_times": {"this_property": ["r²SCAN single point with electric field gradients (14 atoms, 196 k-points): 25 s on 4 vCPUs (Intel Xeon)."]}}